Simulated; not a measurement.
{"formula": "ZnGeAsP", "space_group": "Cc", "property": "point defect", "of": {"defect": "Al on Ge's site"}, "method": {"name": "r²SCAN supercell at one k-point, searched from several starting structures in PBEsol, corrected for its size, and set against HSE06's band edges", "program": "VASP 6.6.1, with our DFT code for the band edges and the permittivity, and pydefect 0.10.1 for the correction", "known_error": "Twenty-four acceptors' levels were 0.26 eV from measured ones on average, and mostly too deep; formation energies were 0.5 eV off for Schottky and Frenkel pairs, nearly all in halides, and a like calculation of neutral oxygen vacancies was 0.8 eV off."}, "notes": ["Charges from +1 to −1 were calculated, in a supercell of 48 atoms whose images lie 10.3 Å apart. There, at one mean-value k-point, away from Γ, VASP relaxed eight defect structures with PBEsol, and then, with r²SCAN, the best at each charge that the defect held. A relaxation stops, often at its first step in the second functional, once it is predicted to gain under 4 meV more in the first or 8 meV in the second, and that gain is counted. One that runs out of steps may have up to 50 meV left. The size correction (after Kumagai and Oba) uses a static permittivity of 13.3 to 13.7 by axis.", "Only the nearest neighbours are listed, so longer bonds may be left out.", "The remaining notes are on the crystal's structure and ground state.", "The gap in r²SCAN is typically 20 to 30% too narrow, by our tests."], "values": {"host_band_gap_eV": 1.61, "stable_charges": [0, -1], "transition_levels": [{"charges": "0/-1", "above_valence_band_eV": 0.03, "below_conduction_band_eV": 1.58, "kind": "shallow acceptor"}], "formation_energy_with_fermi_level_at_valence_band_top_eV": {"0": 0.61, "-1": 0.63}, "formation_energy_with_fermi_level_in_mid_gap_eV": -0.17, "growth_for_these_energies": {"favours_the_defect": "most", "chemical_potentials_from_elements_at_0_K_eV": {"Al": -1.09, "Ge": -0.17}, "in_equilibrium_with": ["solid ZnGeP₂ from the Materials Project", "solid AlP from the Materials Project", "solid ZnP₂ from the Materials Project", "solid Zn₃P₂ from the Materials Project"]}}, "structure": {"cell": {"a": 7.87, "b": 7.863, "c": 6.72, "beta": 125.5}, "sites": [["Zn", "4a", 0, 0.1345, 0], ["Ge", "4a", 0.0136, 0.3798, 0.5001], ["As", "4a", 0.1341, 0.1245, 0.7501], ["P", "4a", 0.1317, 0.3781, 0.2505]], "relaxed_in": "r²SCAN", "starting_structure": "a calculated one from the Open Quantum Materials Database"}, "ground_state": {"method": "r²SCAN", "program": "our DFT code", "energy_above_hull_meV_per_atom": 3, "magnetic_order": "none"}, "notes_on_the_results": {"notes": ["Aligned by the mean electrostatic potential, HSE06's valence-band top lies 0.23 eV below r²SCAN's, and its conduction-band bottom 0.21 eV above r²SCAN's, whose gap is 1.17 eV with the supercell's settings. Unless it is said below, a deep level stays put while those edges move, so its depth changes by that edge's shift.", "The level (0/−1) is shallow: no deeper state of its hole was found by a search that began in PBEsol, and a hydrogen-like model with a calculated band mass of 0.34 free-electron masses binds it by roughly 0.025 eV.", "At a charge of −1, it has 2 P at 2.34 Å and 2 As at 2.42 Å, where Ge had 2 P at 2.34 Å and 2 As at 2.43 Å.", "These energies put the crystal 3 meV per atom above its competing phases of other formulas, which is within the functional's error, so it is taken as level with them, which narrows the chemical potentials' range or fixes them.", "With the Fermi level less than 0.98 eV below the conduction-band bottom its energy is below zero, so it would form until it had pushed the Fermi level back."]}, "run_times": {"this_property": ["Our DFT code, r²SCAN single point (8 atoms, 60 k-points): 8 s on 4 vCPUs (AMD EPYC).", "Our DFT code, HSE06 single point with band energies (8 atoms, 100 k-points, bands at 3 k-points): 98 s on 16 vCPUs (AMD EPYC).", "Our DFT code, r²SCAN single point with band energies (8 atoms, 128 k-points, bands at 4 k-points): 13 s on 4 vCPUs (AMD EPYC).", "Our DFT code, r²SCAN DFPT Γ-point phonons, permittivity and Born charges with their ground state (8 atoms, 128 k-points, 432-point k-mesh for the density and further k-points of its own for the field's response): 1.7 min on 16 vCPUs (AMD EPYC).", "pydefect, finite-size charge corrections, 7 runs: 2 to 3 s each on 4 vCPUs (AMD EPYC), summing to 15 s.", "Its runs, timed or not, include those on the perfect crystal, and any on an element, but not those behind its hull of competing phases."]}}